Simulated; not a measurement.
{"formula": "Sr2ZnAl", "space_group": "Amm2", "property": "Bader charges", "method": {"name": "r²SCAN, with Bader's analysis of the density", "program": "our DFT code", "known_error": "In our tests on over 100 crystals, our DFT code's and VASP's mean charges of an element differed by 0.01 e in the median, and by about 0.3 e at most, in perchlorates, where our DFT code's match a calculation with all the electrons."}, "notes": ["A Bader charge is not an oxidation state: in a salt it's usually smaller, and in an alloy it also counts how the atoms share the space.", "Our own script averages the atoms' charges, and gives any maximum of the density on a bond between two like atoms of a non-metal or metalloid to those atoms.", "Electrons between the atoms, as in an electride, count as an atom's unless the density has a maximum there."], "caution": "The crystal's structure or ground state is in some doubt; see the notes after the results.", "values": {"mean_charges_e": {"Sr": 1.25, "Zn": -1.71, "Al": -0.8}, "mean_basin_volumes_Å3": {"Sr": 24.7, "Zn": 41.5, "Al": 38.7}}, "structure": {"cell": {"a": 4.627, "b": 5.056, "c": 11.086}, "sites": [["Sr", "2a", 0, 0, 0], ["Sr", "2b", 0.5, 0, 0.2901], ["Zn", "2a", 0, 0, 0.692], ["Al", "2b", 0.5, 0, 0.5977]], "relaxed_in": "r²SCAN", "starting_structure": "a calculated one from the Alexandria database"}, "ground_state": {"method": "r²SCAN", "program": "our DFT code", "energy_above_hull_meV_per_atom": 32, "magnetic_order": "none"}, "notes_on_the_results": {"notes": ["The remaining notes are on the crystal's structure and ground state.", "Another structure of this formula, one from Alexandria in space group R3m, lies 20 meV per atom below the crystal."]}, "run_times": {"this_property": ["Our DFT code, r²SCAN single point with Bader charges (4 atoms, 1,760 k-points): 40 s on 4 vCPUs (Intel Xeon)."]}}